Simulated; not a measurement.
{"formula": "C18H16N6", "space_group": "P2_1/c", "property": "orbital make-up of the electronic states", "method": {"name": "r²SCAN+rVV10, with Löwdin's projections of the states", "program": "our DFT code", "known_error": "In our tests on 61 crystals, our DFT code and VASP agreed within 0.05 eV on a centre and 1 point on a share nine times in ten, but another choice of orbitals often changes a share by 10 to 60% of itself, and typically moves a centre by 0.1 eV, or by 0.3 for an early metal's d and 0.7 for a metal's p."}, "notes": ["Our DFT code projects the states on free atoms' orbitals, made orthogonal by Löwdin's method, and our own script averages over energy, so counts and shares are approximate.", "A shell's centre is the mean energy of the middle 80% of its filled states, over all its element's atoms, and its marks are the means around their 10% and 90% points. Its count includes its share of the bonds, so a formally empty shell has one too.", "Energies are from the valence-band top, and states are counted down to −12 eV. A shell may have gaps between its marks, so its centre is a mean and needn't be a level. Weight in a distant band can pull a mark far out, and the centre too.", "The shares of the highest filled and the lowest empty state are means over any states that are degenerate with them. Those within 0.3 eV can differ, since a flatter band nearby can outweigh that state.", "The rest of the states lies in shells that aren't named, such as most elements' outer s, or in no orbital, as between the atoms.", "The remaining notes are on the crystal's structure and ground state.", "In a crystal of molecules, the gap in r²SCAN+rVV10 was typically 35 to 45% narrower than by G₀W₀ in our tests."], "caution": "Some of these results are doubtful; see the notes after them.", "values": {"filled_shells": {"C 2p": {"electrons_per_atom": 2.8, "centre_eV": -5.41, "lower_mark_eV": -10.0, "upper_mark_eV": -1.5}, "H 1s": {"electrons_per_atom": 0.7, "centre_eV": -6.32, "lower_mark_eV": -10.3, "upper_mark_eV": -3.3}, "N 2p": {"electrons_per_atom": 3.5, "centre_eV": -4.37, "lower_mark_eV": -10.0, "upper_mark_eV": -1.3}}, "shares_within_0.3_eV_of_the_valence_band_top_percent": {"C 2p": 82, "N 2p": 17, "the rest": 1}, "shares_within_0.3_eV_of_the_conduction_band_bottom_percent": {"C 2p": 63, "N 2p": 27, "H 1s": 4, "the rest": 5}, "shares_of_the_highest_filled_state_percent": {"C 2p": 82, "N 2p": 17, "the rest": 1}, "shares_of_the_lowest_empty_state_percent": {"C 2p": 65, "N 2p": 24, "H 1s": 5, "the rest": 6}}, "structure": {"cell": {"a": 5.078, "b": 16.621, "c": 9.003, "beta": 98.18}, "sites": [["C", "4e", 0.0791, 0.1029, 0.0306], ["C", "4e", 0.0758, 0.6616, 0.2567], ["C", "4e", 0.0941, 0.1079, 0.186], ["C", "4e", 0.0945, 0.0308, 0.5277], ["C", "4e", 0.1026, 0.6509, 0.5587], ["C", "4e", 0.2538, 0.7061, 0.3556], ["C", "4e", 0.2884, 0.0563, 0.2855], ["C", "4e", 0.3153, 0.1192, 0.669], ["C", "4e", 0.4059, 0.1235, 0.5328], ["H", "4e", 0.0719, 0.6697, 0.137], ["H", "4e", 0.115, 0.6473, 0.6799], ["H", "4e", 0.2049, 0.062, 0.9781], ["H", "4e", 0.2547, 0.5067, 0.7556], ["H", "4e", 0.3916, 0.7465, 0.3114], ["H", "4e", 0.3775, 0.1539, 0.7694], ["H", "4e", 0.4922, 0.0715, 0.27], ["H", "4e", 0.4524, 0.6624, 1.0103], ["N", "4e", 0.124, 0.0613, 0.6655], ["N", "4e", 0.2674, 0.0664, 0.4436], ["N", "4e", 0.2695, 0.7019, 0.5046]], "relaxed_in": "r²SCAN+rVV10", "starting_structure": "a measured one from the Crystallography Open Database"}, "ground_state": {"method": "r²SCAN+rVV10", "program": "our DFT code", "energy_above_hull_meV_per_atom": 214, "magnetic_order": "none"}, "notes_on_the_results": {"notes": ["What a shell has below the lowest energy that is counted, as in the 2s bands of N, O and F, is left out, so its count can be short. That limit may run through a band here, so the marks and centres of C 2p and H 1s may depend on it."]}, "run_times": {"this_property": ["Our DFT code, r²SCAN+rVV10 single point with density of states (80 atoms, 45 k-points, 308-point k-mesh for the density of states): 3.8 min on 16 vCPUs (Intel Xeon)."]}}